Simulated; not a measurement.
{"formula": "Na2Se3", "space_group": "Pnma", "property": "point defect", "of": {"defect": "P on Se's site", "site": ["Se", "4c", 0.3813, 0.25, 0.197]}, "method": {"name": "r²SCAN supercell at one k-point, searched from several starting structures in PBEsol, corrected for its size, and set against HSE06's band edges", "program": "VASP 6.6.1, with our DFT code for the band edges and the permittivity, and pydefect 0.10.1 for the correction", "known_error": "Twenty-four acceptors' levels were 0.26 eV from measured ones on average, and mostly too deep; formation energies were 0.5 eV off for Schottky and Frenkel pairs, nearly all in halides, and a like calculation of neutral oxygen vacancies was 0.8 eV off."}, "caution": "The crystal's structure or ground state is in some doubt; see the notes after the results.", "values": {"host_band_gap_eV": 1.4, "stable_charges": [1, 0, -1], "transition_levels": [{"charges": "+1/0", "above_valence_band_eV": 0.25, "below_conduction_band_eV": 1.14}, {"charges": "0/-1", "above_valence_band_eV": 1.25, "below_conduction_band_eV": 0.15}], "formation_energy_with_fermi_level_at_valence_band_top_eV": {"+1": 1.32, "0": 1.57, "-1": 2.82}, "formation_energy_with_fermi_level_in_mid_gap_eV": 1.57, "growth_for_these_energies": {"favours_the_defect": "most", "chemical_potentials_from_elements_at_0_K_eV": {"P": -1.23, "Se": -0.07}, "in_equilibrium_with": ["solid Na₂Se₂ from the Materials Project", "solid Na₃PSe₄ from the Materials Project"]}, "unpaired_electrons": {"+1": 0, "0": 1, "-1": 0}}, "structure": {"cell": {"a": 14.012, "b": 8.409, "c": 4.204}, "sites": [["Na", "8d", 0.1216, 0.0265, 0.2003], ["Se", "4c", 0.0204, 0.25, 0.647], ["Se", "4c", 0.2455, 0.25, 0.843], ["Se", "4c", 0.3813, 0.25, 0.197]], "relaxed_in": "r²SCAN", "starting_structure": "a guess, made by putting other elements into another crystal's structure, and relaxing or resizing it with learned potentials"}, "ground_state": {"method": "r²SCAN", "program": "our DFT code", "energy_above_hull_meV_per_atom": 0, "magnetic_order": "none"}, "notes_on_the_results": {"notes": ["Charges from +1 to −1 were calculated, in a supercell of 80 atoms whose images lie 11.9 Å apart. There, at one mean-value k-point, away from Γ, VASP relaxed eleven defect structures with PBEsol, and then, with r²SCAN, the best at each charge that the defect held. A relaxation stops, often at its first step in the second functional, once it is predicted to gain under 4 meV more in the first or 8 meV in the second, and that gain is counted. One that runs out of steps may have up to 50 meV left. The size correction (after Kumagai and Oba) uses a static permittivity of 6.0 to 18.8 by axis. Of three sites it is on the one that is lowest at a charge of −1, by 0.52 and 0.61 eV in PBEsol. Its other charges were started only there, and on another site its levels may differ.", "Aligned by the mean electrostatic potential, HSE06's valence-band top lies 0.36 eV below r²SCAN's, and its conduction-band bottom 0.24 eV above r²SCAN's, whose gap is 0.79 eV with the supercell's settings. Unless it is said below, a deep level stays put while those edges move, so its depth changes by that edge's shift.", "At a charge of −1, it has 2 Se at 2.34 Å, where Se had 2 Se at 2.42 Å. At a charge of 0, with one unpaired electron and 53% of the atoms' spin on one P, it has 2 Se at 2.26 Å, where Se had 2 Se at 2.42 Å. At a charge of +1, it has 2 Se at 2.22 Å, where Se had 2 Se at 2.42 Å.", "The level (+1/0) lies inside r²SCAN's own valence band, and would leave the gap if it moved with that edge to HSE06's. The level (0/−1) lies inside r²SCAN's own conduction band, and would leave the gap if it moved with that edge to HSE06's. By this method, the last electron at a charge of −1 is bound hardly more deeply, if at all, than one that traps itself in the perfect crystal, which gains perhaps 0.23 eV with its self-interaction avoided. So it may belong or pass to the host, and that charge may not be stable. Only the nearest neighbours are listed, so longer bonds may be left out.", "The remaining notes are on the crystal's structure and ground state.", "Learned potentials relaxed some other structures of this formula and put them higher, and DFT didn't calculate them, so one may still be lower.", "At its size, the gap in r²SCAN is typically 20 to 40% too narrow, by our tests, and can be under half the real one."]}, "run_times": {"this_property": ["Our DFT code, r²SCAN single point (20 atoms, 30 k-points): 29 s on 4 vCPUs (Intel Xeon).", "Our DFT code, HSE06 single point with band energies (20 atoms, 32 k-points, bands at 2 k-points): 2.7 min on 32 vCPUs (Intel Xeon).", "Our DFT code, r²SCAN single point with band energies (20 atoms, 42 k-points, bands at 4 k-points): 45 s on 4 vCPUs (Intel Xeon).", "Our DFT code, r²SCAN DFPT Γ-point phonons, permittivity and Born charges with their ground state (20 atoms, 48 k-points, further k-points of its own for the field's response): 3.3 min on 16 vCPUs (Intel Xeon).", "Our DFT code, r²SCAN DFPT Γ-point phonons with their ground state (20 atoms, 180 k-points): 4.6 min on 16 vCPUs (Intel Xeon).", "pydefect, finite-size charge corrections, 10 runs: 2 to 4 s each on 4 vCPUs (AMD EPYC), summing to 27 s.", "Its runs, timed or not, include those on the perfect crystal, and any on an element, but not those behind its hull of competing phases."]}}